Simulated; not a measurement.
{"formula": "Sr3CoN3", "space_group": "P6_3/m", "property": "relaxed structure and formation energy", "method": {"name": "r²SCAN", "program": "dft", "known_error": "On compounds other than oxides and halides in our tests, it missed measured formation enthalpies by 0.06 eV per atom and volumes by 1.6% on average. Its competing phases and elements may have used any of our builds. Put on one zero, their energies agreed within 0.13 meV per atom in nine of ten, but about one magnetic run in fifty ended in another state."}, "notes": ["A learned potential took the relaxation's first steps, and DFT finished it. No distortion of lower symmetry was looked for, except any that an order of spins or orbitals brings, so the crystal may be unstable against one.", "The hull is built from a list of measured and predicted phases of these elements, in the same method. Most of those were relaxed by a learned potential and then loosely by DFT, which in a few left the potential's cell as it was.", "In our tests the cohesive energies of 22 transition metals missed by 0.4 eV per atom on average, and a compound carries its elements' errors in proportion.", "Our list of phases has no other structure of this formula, so none was compared.", "The relaxed crystal is itself among the listed phases, one from the Materials Project.", "Its gap is called direct or indirect in the zone of the magnetic cell, which is twice as large as the crystal's primitive cell and folds its bands.", "r²SCAN can choose the wrong magnetic order, or give one to a crystal that really has none."], "caution": "Some of these results are doubtful; see the notes after them.", "values": {"formation_energy_eV_per_atom": -0.703, "energy_above_hull_meV_per_atom": 0, "cohesive_energy_eV_per_atom": 4.2, "band_gap_eV": 0.27, "gap_is_direct": true, "least_direct_gap_eV": 0.27, "density_g_per_cm3": 4.56, "volume_Å3_per_atom": 18.91, "magnetic_order": "antiferromagnetic", "kind_of_order_is_decided_in_this_method": false, "net_moment_μB_per_formula_unit": 0.0, "dimensions_of_bonding": 3, "is_polar": false, "nearest_neighbours_Å": {"Co–N": 1.82, "Sr–N": 2.57}, "neighbours": {"Sr": "5 N at 2.57 to 2.82 Å [distorted SrN₅ square pyramid]", "Co": "3 N at 1.82 Å [CoN₃ trigonal plane]", "N": "1 Co at 1.82 Å and 5 Sr at 2.57 to 2.82 Å"}, "shortest_distances_of_other_pairs_Å": {"Sr–Co": 3.02, "Sr–Sr": 3.66}, "lowest_mixture_of_other_formulas": [{"formula": "Sr8Co3N8", "space_group": "C2/m", "share_of_atoms": 0.905, "formation_energy_eV_per_atom": -0.703, "structure_is_from": "the Materials Project"}, {"formula": "SrN", "space_group": "C2/m", "share_of_atoms": 0.095, "formation_energy_eV_per_atom": -0.679, "structure_is_from": "the Materials Project"}], "energy_above_that_mixture_meV_per_atom": -2}, "structure": {"cell": {"a": 7.611, "c": 5.277}, "sites": [["Sr", "6h", 0.3649, 0.0777, 0.25], ["Co", "2c", "1/3", "2/3", 0.25], ["N", "6h", 0.1097, 0.6941, 0.25]], "relaxed_in": "r²SCAN", "before_relaxation": {"source": "a calculated one from the Materials Project", "space_group": "P6_3/m", "cell": {"a": 7.592, "c": 5.278}, "sites": [["Sr", "6h", 0.362, 0.0837, 0.25], ["Co", "2c", "1/3", "2/3", 0.25], ["N", "6h", 0.1143, 0.6911, 0.25]]}}, "notes_on_the_results": {"notes": ["Through its 5 N, Sr shares edges with 6 Sr and 1 Co, and corners with 8 Sr (Sr–N–Sr 85 to 167°) and 3 Co. Through its 3 N, Co shares edges with 3 Sr, and corners with 9 Sr.", "The formation energy is relative to fcc Sr (ferromagnetic in r²SCAN, unlike the real metal; the moments lower that metal by about 8 meV per Sr atom), ferromagnetic fcc Co (lower in r²SCAN than its usual form) and N₂ molecules.", "The magnetic order is undecided, since the states that were compared may fill their orbitals differently.", "Calculated moments can open a gap as narrow as this crystal's in one that is really a metal, as r²SCAN's do in TaSe₂, though a real gap may also be wider."]}, "run_times": {"relaxation_and_ground_state": ["The learned potential PET-OMat, first guess at the structure, which DFT may not use (14 atoms): 8 s on 4 vCPUs (AMD EPYC).", "r²SCAN single point, 4 runs (14 atoms): from 9 s (45 k-points, spin-polarised) to 24 s (96 k-points, spin-polarised, light settings) on 4 vCPUs (AMD EPYC), summing to 59 s.", "r²SCAN single point, 6 runs (spin-polarised): from 8 s (14 atoms, 175 k-points) to 16 s (28 atoms, 80 k-points) on 16 vCPUs (AMD EPYC), summing to 75 s.", "r²SCAN relaxation, 4 runs: from 7 s (14 atoms, 175 k-points, 4 steps) to 38 s (28 atoms, 40 k-points, spin-polarised, 4 steps) on 16 vCPUs, summing to 66 s.", "r²SCAN single point with band energies, 3 runs (28 atoms, 80 k-points, spin-polarised): from 26 s (bands at 10 k-points) to 66 s (bands at 100 k-points) on 16 vCPUs (AMD EPYC), summing to 2.0 min.", "Together these used 75 vCPU-minutes."]}}